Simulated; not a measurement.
{"formula": "Cu2MnSnSe2S2", "space_group": "C2", "property": "Mössbauer parameters", "of": {"nucleus": "119Sn"}, "method": {"name": "r²SCAN", "program": "dft", "known_error": "In our tests its isomer shifts missed 27 measured ones by 0.12 mm/s on average, and its splittings were typically a quarter off, and too large for tin(II)."}, "notes": ["The parameters are for atoms at rest. Velocities are for the γ ray of 23.87 keV. The splitting has the sign of eQVzz, for the excited level's tabulated quadrupole moment Q of −132 mb (Stone, IAEA, INDC(NDS)-0833, 2021).", "The hyperfine field rests on the calculated magnetic order, leaves out its orbital and dipolar parts, and isn't given as a value. At Sb in Pd₂MnSb it was 15% too large (Phys. Rev. C 13, OSTI 7362589).", "The isomer shift is against CaSnO₃ or SnO₂, from the density at the nucleus by a straight line that is fitted to the measured shifts of 27 sites. How well it ranks similar crystals hasn't been tested.", "Spin–orbit coupling is left out, which can move the gradients at and beside Sn. In our tests it moved some heavy elements' by next to nothing, and Bi's in Bi₂Se₃ by over half.", "The gradients are those of the magnetic state, whose order, uneven filling of the orbitals or slight distortion can give a site a gradient or an asymmetry that the structure's symmetry forbids.", "Where the asymmetry is near 1, the signs and Vzz's axis say little.", "The remaining notes are on the crystal's structure and ground state.", "r²SCAN can choose the wrong magnetic order, or give one to a crystal that really has none."], "caution": "The crystal's structure or ground state is in some doubt; see the notes after the results.", "structure": {"cell": {"a": 12.428, "b": 5.614, "c": 5.63, "beta": 116.69}, "sites": [["Cu", "4c", 0.2503, 0, 0.2788], ["Mn", "2a", 0, 0.4815, 0], ["Sn", "2b", 0, 0.0066, 0.5], ["Se", "4c", 0.138, 0.746, 0.8919], ["S", "4c", 0.1333, 0.2512, 0.3821]], "relaxed_in": "r²SCAN", "starting_structure": "a calculated one from the Open Quantum Materials Database"}, "values": {"sites": {"Sn": {"isomer_shift_mm_per_s": 1.78, "quadrupole_splitting_mm_per_s": 0.15, "Vzz_1e21_V_per_m2": -1.66, "asymmetry": 0.81, "Vzz_axis": "at 89° to its shortest bond (to S)", "contact_hyperfine_field_T": null}}}, "ground_state": {"method": "r²SCAN", "program": "dft", "energy_above_hull_meV_per_atom": 25, "magnetic_order": "antiferromagnetic"}, "notes_on_the_results": {"notes": ["At Sn the calculation gives a contact hyperfine field of zero.", "By Löwdin's projections, Sn's valence shell holds 1.30 s and 1.99 p electrons, of which the p orbital along the axis of Vzz holds 0.68 electrons, and the two across it 0.66 each on average. These counts move charge from anions to cations, so they compare only between sites with like neighbours, and to about 0.03 electron. In our tests an imbalance of under 0.2 electron followed the gradient poorly. In a few test crystals an s electron was worth about +3.6 mm/s of shift, and a p electron −0.4.", "The remaining notes are on the crystal's structure and ground state.", "Without a U, the gap in r²SCAN of a compound with moments on an open d shell can be several times too narrow."]}, "run_times": {"this_property": ["r²SCAN single point with electric field gradients (16 atoms, 300 k-points, spin-polarised): 73 s on 16 vCPUs (AMD EPYC).", "r²SCAN single point (16 atoms, 300 k-points, spin-polarised): 1.9 min on 16 vCPUs (AMD EPYC).", "Together these used 50 vCPU-minutes."]}}